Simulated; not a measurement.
{"formula": "TbScO3", "space_group": "Pnma", "property": "effective masses", "method": {"name": "r²SCAN without spin–orbit coupling or phonons, as the bare bands' conductivity masses, averaged over each edge's carriers at 300 K", "program": "Our DFT code and BoltzTraP2 26.3.1", "known_error": "We have no test with 4f electrons in the core, and in our tests against HSE06 with spin–orbit coupling, r²SCAN's mean masses were 8% off for the electrons of 12 semiconductors and 13% off for the holes of nine, which were mostly too light."}, "notes": ["A carrier's mass is the harmonic mean over directions.", "The distance to the next band is the least at one k-point, among the states within 0.1 eV of the edge.", "Real 4f levels, which are left out, can lie within the gap, and then take the place of a band edge.", "The remaining notes are on the crystal's structure and ground state.", "Tb is calculated as trivalent, with its 4f electrons held in the core, so their moment and levels are left out. Its PAW file is pslibrary's, regenerated with an added f projector that was set by agreement with VASP.", "Tb's filled 4f level can really lie above the anions' bands, and narrow the gap greatly.", "The gap in r²SCAN is usually too narrow, unless a real 4f level lies inside it."], "caution": "The crystal's structure or ground state is in some doubt; see the notes after the results.", "values": {"electron_mass_mₑ": 2.7, "electron_masses_by_direction_mₑ": {"along b": 1.7, "along a": 3.1, "along c": 5.0}, "electron_density_of_states_mass_mₑ": 3.9, "effective_density_of_conduction_states_at_300_K_per_cm3": 1.9e+20, "conduction_bottom_at": "Γ", "distance_to_the_next_conduction_band_eV": 0.02, "hole_mass_mₑ": 1.6, "hole_masses_by_direction_mₑ": {"along b": 0.69, "along c": 4.3, "along a": 4.5}, "hole_density_of_states_mass_mₑ": 2.1, "effective_density_of_valence_states_at_300_K_per_cm3": 7.7e+19, "valence_top_at": "Γ", "distance_to_the_next_valence_band_eV": 0.04}, "structure": {"cell": {"a": 5.726, "b": 7.915, "c": 5.434}, "sites": [["Tb", "4c", 0.063, 0.25, 0.4802], ["Sc", "4a", 0, 0, 0], ["O", "4c", 0.4464, 0.25, 0.627], ["O", "8d", 0.1945, 0.5664, 0.6919]], "relaxed_in": "r²SCAN", "starting_structure": "a measured one from the Crystallography Open Database"}, "ground_state": {"method": "r²SCAN", "program": "our DFT code", "energy_above_hull_meV_per_atom": 4, "magnetic_order_without_4f_moments": "none"}, "notes_on_the_results": {"notes": ["The remaining notes are on the crystal's structure and ground state.", "Only estimates put some other structures of this formula higher, so one may still be lower. They rest partly on a stored DFT result in VASP's r²SCAN, shifted by a fit to the scale of our DFT code's r²SCAN, and partly on a structure that a learned potential relaxed, and DFT didn't."]}, "run_times": {"this_property": ["Our DFT code, r²SCAN single point with band energies, 5 runs (20 atoms, 36 k-points): from 8 s (bands at 50 k-points) to 19 s (bands at 320 k-points) on 16 vCPUs (AMD EPYC), summing to 75 s.", "Our DFT code, r²SCAN single point with band energies (20 atoms, 36 k-points, bands at 31 k-points): 17 s on 4 vCPUs (AMD EPYC).", "BoltzTraP2, band interpolation and Boltzmann transport (20 atoms, 12 bands, 574 irreducible k-points): 20 s on 4 vCPUs (AMD EPYC).", "Together these used 22 vCPU-minutes."]}}